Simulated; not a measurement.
{"formula": "Ca2IrGa2", "space_group": "C2/m", "property": "plasma frequency and Fermi velocity", "method": {"name": "r²SCAN", "program": "The DFT code and BoltzTraP2 26.3.1", "known_error": "In our tests on 28 metals, its plasma frequencies missed the measured ones by 13% in the median and were mostly too high, most of all in the magnets Fe and FeSn, at 1.7 and 2.6 times the measured."}, "notes": ["BoltzTraP2 interpolated the bands from 1876 irreducible k-points. The sums over the Fermi surface are at 300 K, without spin–orbit coupling. The plasma frequency is Drude's, unscreened. All electrons are taken to have one mean free path λ, which isn't calculated. Correlations that make electrons heavier are left out."], "structure": {"cell": {"a": 10.636, "b": 4.436, "c": 10.676, "beta": 118.07}, "sites": [["Ca", "4i", -0.0003, 0, 0.166], ["Ca", "4i", 0.1953, 0, 0.6181], ["Ir", "4i", 0.2811, 0, 0.1421], ["Ga", "4i", 0.341, 0, 0.9396], ["Ga", "4i", 0.5037, 0, 0.6227]], "relaxed_in": "r²SCAN", "starting_structure": "a calculated one from the Alexandria database"}, "values": {"plasma_frequency_eV": 2.89, "rms_fermi_velocity_1e5_m_per_s": 4.11, "resistivity_times_mean_free_path_1e-16_ohm_m2": 25.9, "lowest_plasma_frequency_eV": 1.82, "highest_plasma_frequency_eV": 3.82, "resistivity_times_mean_free_path_along_best_axis_1e-16_ohm_m2": 15.8, "resistivity_times_mean_free_path_along_worst_axis_1e-16_ohm_m2": 55.2}, "ground_state": {"method": "r²SCAN", "program": "dft", "energy_above_hull_meV_per_atom": 41, "magnetic_order": "none"}, "notes_on_the_results": {"notes": ["The plasma frequency is 3.82 eV along b, 2.68 at 8° from the normal to the ab plane and 1.82 at 8° from a, with a root mean square of 2.89. On their own k-mesh, these sums have 0.42 states per eV and atom at the Fermi level.", "The resistivity times λ is 15.8 × 10⁻¹⁶ Ω m² along b, 29.2 at 8° from the normal to the ab plane and 55.2 at 8° from a, with a harmonic mean of 25.9."]}, "run_times": {"this_property": ["r²SCAN single point with band energies, 7 runs (10 atoms, 240 k-points): from 16 s (bands at 128 k-points) to 54 s (bands at 1,876 k-points) on 16 vCPUs (AMD EPYC), summing to 3.2 min.", "BoltzTraP2, band interpolation and Boltzmann transport, 4 runs (10 atoms, 6 bands): from 2 s (128 irreducible k-points) to 15 s (1,876 irreducible k-points) on 4 vCPUs (AMD EPYC), summing to 25 s.", "Together these used 54 vCPU-minutes."]}}